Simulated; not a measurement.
{"formula": "Li4Pb3O8", "space_group": "R-3m", "property": "refractive index and optical absorption", "method": {"name": "r²SCAN by independent particles, moved to HSE06's gap, without excitons, local fields, phonons or spin–orbit coupling", "program": "dft", "known_error": "In our tests on 54 crystals with direct gaps over 1.2 eV, it missed the refractive index measured below the gap by 3% on average, while Abbe numbers were about a quarter too high, and absorption near the edge was often only half the measured."}, "notes": ["If p, d or f levels of Pb form a band edge, spin–orbit coupling mixes them, which can brighten a weak or forbidden transition, though not one that parity forbids, and can shrink the spread between polarisations.", "The onsets share the error of HSE06's gap. In our tests on 150 semiconductors to which it gave 1 to 4 eV, HSE06 missed the measured gap by 0.3 eV on average, and was up to about 1 eV too narrow in ionic ones.", "The remaining notes are on the crystal's structure and ground state.", "The gap in r²SCAN is typically 20 to 30% too narrow, by our tests."], "structure": {"cell": {"a": 6.434, "c": 15.8}, "sites": [["Li", "3a", 0, 0, 0], ["Li", "3b", 0, 0, 0.5], ["Li", "6c", 0, 0, 0.3601], ["Pb", "9d", 0.5, 0, 0.5], ["O", "6c", 0, 0, 0.2423], ["O", "18h", 0.1629, 0.8371, 0.0928]], "relaxed_in": "r²SCAN", "starting_structure": "a calculated one from the Alexandria database"}, "values": {"refractive_index_at_long_wavelengths": 2.03, "electronic_permittivity": 4.1, "refractive_index_at_589_nm": 2.11, "refractive_index_at_589_nm_by_polarisation": {"across c": 2.15, "along c": 2.03}, "birefringence_at_long_wavelengths": 0.105, "birefringence_at_589_nm": 0.114, "abbe_number": null, "onset_of_direct_absorption_at_1_per_μm_eV": 3.0, "onset_above_band_gap_eV": 0.63, "onset_of_direct_absorption_at_10_per_μm_eV": 3.63, "direct_absorption_at_589_nm_per_μm": 0, "efficiency_of_an_ideal_solar_cell_0.5_μm_thick_by_direct_absorption_percent": 3.9}, "ground_state": {"method": "r²SCAN", "program": "dft", "energy_above_hull_meV_per_atom": 45, "magnetic_order": "none"}, "notes_on_the_results": {"notes": ["Every transition is moved up by 0.79 eV, which makes the least direct gap 2.37 eV, as in HSE06. That is also its band gap.", "The transition across r²SCAN's least direct gap, at Γ, is forbidden or nearly so: its Kane energy 2|p|²/m is under 0.01 eV. The first transition at that point whose mean Kane energy is 1 eV or more lies 0.61 eV higher.", "Direct absorption that is under 1 per μm, but can still matter in a thick piece, begins at the least direct gap of 2.37 eV.", "Some polarisation reaches 1 per μm at 2.97 eV, and at 3.12 eV all of them do, a spread of 0.15 eV. By axis, it is first reached at 3.12 eV across c and 2.97 eV along c.", "Up to 9 eV, the mean ε₂, smoothed by 0.1 eV, has peaks of 3.1 at 5.7 eV, 5.4 at 7.1 eV and 6.6 at 8.8 eV.", "The mean index rises by 0.0812 from 656 to 486 nm, for an Abbe number of 13.7, which doesn't count, since the crystal absorbs at or near those wavelengths.", "Sunlight (AM1.5G) offers 7.9 mA/cm² above the band gap of 2.37 eV, of which a film 500 nm thick on a mirror, with no reflection at its front, absorbs 2.1. With only the radiative loss of a perfect absorber with that gap, a film's efficiency would be 3.9%."]}, "run_times": {"this_property": ["HSE06 single point (15 atoms, 4×4×4 k-mesh): 24 s on 16 vCPUs (Intel Xeon).", "r²SCAN single point with independent-particle optics (15 atoms, 108 k-points, 94 bands, k·p interpolation between the k-points): 48 s on 4 vCPUs (Intel Xeon).", "r²SCAN single point with independent-particle optics (15 atoms, 108 k-points, 1 k-point for the optics, 22 empty bands): 13 s on 4 vCPUs (Intel Xeon).", "Together these used 10 vCPU-minutes."]}}